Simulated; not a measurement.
{"formula": "SrLuCuSeS2", "space_group": "Cmcm", "property": "effective masses", "method": {"name": "r²SCAN without spin–orbit coupling or phonons, as the bare bands' conductivity masses, averaged over each edge's carriers at 300 K", "program": "The DFT code and BoltzTraP2 26.3.1", "known_error": "In our tests against HSE06 with spin–orbit coupling, r²SCAN's mean masses were 8% off for the electrons of 12 semiconductors and 13% off for the holes of nine, which were mostly too light."}, "notes": ["A carrier's mass is the harmonic mean over directions.", "The distance to the next band is the least at one k-point, among the states within 0.1 eV of the edge.", "Coordinates of k are in the reciprocal axes of the conventional cell.", "The remaining notes are on the crystal's structure and ground state.", "r²SCAN puts Cu's and Ag's filled d levels too high, so such a compound's gap is typically 0.6 to 1.1 eV too narrow, and can close."], "values": {"electron_mass_mₑ": 0.64, "electron_masses_by_direction_mₑ": {"along a": 0.35, "along c": 1.0, "along b": 1.2}, "electron_density_of_states_mass_mₑ": 0.75, "effective_density_of_conduction_states_at_300_K_per_cm3": 1.6e+19, "conduction_bottom_at": "zone-boundary point k = (0, 1, 0)", "distance_to_the_next_conduction_band_eV": 0.44, "hole_mass_mₑ": 0.92, "hole_masses_by_direction_mₑ": {"along a": 0.48, "along c": 1.0, "along b": 4.8}, "hole_density_of_states_mass_mₑ": 1.3, "effective_density_of_valence_states_at_300_K_per_cm3": 3.7e+19, "valence_top_at": "Γ", "distance_to_the_next_valence_band_eV": 0.01}, "structure": {"cell": {"a": 3.928, "b": 13.254, "c": 10.308}, "sites": [["Sr", "4c", 0, 0.238, 0.25], ["Lu", "4a", 0, 0, 0], ["Cu", "4c", 0, 0.5286, 0.25], ["Se", "4c", 0, 0.9164, 0.25], ["S", "8f", 0, 0.3702, 0.5683]], "relaxed_in": "r²SCAN", "starting_structure": "a calculated one from the Open Quantum Materials Database"}, "ground_state": {"method": "r²SCAN", "program": "dft", "energy_above_hull_meV_per_atom": 19, "magnetic_order": "none"}, "run_times": {"this_property": ["r²SCAN single point with band energies, 2 runs (12 atoms, 48 k-points): 17 s (bands at 33 k-points) and 44 s (bands at 50 k-points) on 4 vCPUs.", "r²SCAN single point with band energies, 4 runs (12 atoms, 48 k-points): from 14 s (bands at 247 k-points) to 24 s (bands at 320 k-points) on 16 vCPUs (Intel Xeon), summing to 82 s.", "BoltzTraP2, band interpolation and Boltzmann transport (12 atoms, 6 bands, 415 irreducible k-points): 11 s on 4 vCPUs (AMD EPYC).", "Together these used 27 vCPU-minutes."]}}